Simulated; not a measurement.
{"formula": "Ba5(BO3)3F", "space_group": "Pnma", "property": "relaxed structure and ground state", "method": {"name": "vdW-DF2", "program": "VASP 6.6.1", "in_general": "The crystal is relaxed with density functional theory in VASP, a plane-wave PAW code, using vdW-DF2, a nonlocal van der Waals functional, with spin. DFT starts from a learned potential's guess (PET-MAD or PET-OMat) where that lies near the starting structure, and from the starting structure too where the guess goes far. A few collinear magnetic orders are tried wherever a moment survives, and the relaxation keeps the starting symmetry unless such an order lowers it. All this is at 0 K, for perfectly ordered crystals, without zero-point energy, spin–orbit coupling or a Hubbard U. VASP gives the energies, forces and stresses, and our own optimiser moves the atoms and the cell, with the stress corrected for the finite cutoff."}, "structure": {"cell": {"a": 7.752, "b": 15.283, "c": 10.502}, "sites": [["Ba", "4c", 0.2154, 0.25, 0.0196], ["Ba", "8d", 0.0238, 0.6097, 0.254], ["Ba", "8d", 0.2505, 0.12, 0.3735], ["B", "4c", 0.2236, 0.25, 0.6138], ["B", "8d", 0.2006, 0.0407, 0.06], ["O", "4c", 0.0702, 0.25, 0.5447], ["O", "4c", 0.2211, 0.25, 0.7474], ["O", "4c", 0.3815, 0.25, 0.5505], ["O", "8d", 0.0974, 0.0897, 0.1429], ["O", "8d", 0.2238, 0.0369, 0.6035], ["O", "8d", 0.2268, 0.0681, 0.9341], ["F", "4c", 0.3959, 0.25, 0.2353]], "relaxed_in": "vdW-DF2", "starting_structure": "a measured one from the Crystallography Open Database", "before_relaxation": {"space_group": "Pnma", "cell": {"a": 7.608, "b": 14.83, "c": 10.287}, "sites": [["Ba", "4c", 0.2123, 0.25, 0.0207], ["Ba", "8d", 0.0262, 0.6101, 0.2517], ["Ba", "8d", 0.2441, 0.1195, 0.3737], ["B", "4c", 0.2194, 0.25, 0.6147], ["B", "8d", 0.1996, 0.0407, 0.0597], ["O", "4c", 0.0654, 0.25, 0.5461], ["O", "4c", 0.2187, 0.25, 0.7494], ["O", "4c", 0.3794, 0.25, 0.5507], ["O", "8d", 0.0919, 0.0884, 0.1428], ["O", "8d", 0.2193, 0.0373, 0.6052], ["O", "8d", 0.2265, 0.0685, 0.9336], ["F", "4c", 0.3984, 0.25, 0.2351]]}}, "values": {"volume_Å3_per_atom": 17.28, "density_g_per_cm3": 4.71, "formation_energy_eV_per_atom": -3.208, "band_gap_eV": 3.68, "least_direct_gap_eV": 3.68, "magnetic_order": "none"}, "measured": ["Measured at an unlisted temperature: a = 7.608 Å, b = 14.830 Å and c = 10.287 Å (Rashchenko et al., Journal of Applied Crystallography, 2013; COD 2300387). The relaxed volume is 7.2% larger. In the measured cell, the relaxed fractional coordinates put every atom within 0.05 Å of its measured place."], "notes_on_the_results": {"notes": ["Relaxed Ba₅(BO₃)₃F: space group Pnma, 72 atoms in the primitive cell, 17.28 Å³ per atom, 4.71 g/cm³", "Neighbours: Ba1 has 1 F at 2.66 Å and 7 O at 2.69 to 2.92 Å [1 more F at 3.57 Å]. Ba2 has 9 O at 2.68 to 3.31 Å. Ba3 has 2 F at 2.71 and 3.58 Å and 6 O at 2.73 to 3.02 Å. B1 and B2 have 3 O at 1.39 to 1.40 Å. O1, O2 and O3 have 1 B at 1.39 to 1.40 Å and 5 Ba at 2.69 to 3.12 Å. O4 has 1 B at 1.40 Å and 4 Ba (3 at 2.73 to 2.92 and 1 at 3.31 Å). O5 has 1 B at 1.40 Å and 3 Ba (1 at 2.68, 1 at 2.74 and 1 at 2.75 Å). O6 has 1 B at 1.40 Å and 4 Ba at 2.78 to 2.95 Å. F has 6 Ba (3 at 2.66 to 2.71 and 3 at 3.57 to 3.58 Å). The shortest Ba–B distance is 3.16 Å and Ba–Ba 3.88 Å.", "Formation energy: −3.208 eV per atom, from bcc Ba (space group Im-3m), α-rhombohedral B (space group R-3m), O₂ molecules and F₂ molecules.", "Magnetism: no moments survive from a start with parallel spins.", "Band gap (vdW-DF2): 3.68 eV, direct, at Γ."]}, "run_times": {"this_calculation": ["The learned potential PET-MAD, first guess at the structure, which DFT may not use (72 atoms): 19 s on 4 vCPUs (AMD EPYC).", "VASP, vdW-DF2 single point, 2 runs (72 atoms): 12 min (4 k-points, spin-polarised, light settings) and 32 min (16 k-points) on 32 vCPUs (Intel Xeon).", "The learned potential PET-OMat, finite-difference Hessian to precondition DFT's relaxation (72 atoms): 21 s on 4 vCPUs (AMD EPYC).", "VASP, vdW-DF2 relaxation (72 atoms, 4 k-points, 5 steps): 27 min on 32 vCPUs (Intel Xeon).", "VASP, vdW-DF2 single point with band energies (72 atoms, 12 k-points, bands at 32 k-points): 94 min on 32 vCPUs (Intel Xeon).", "Together these used 88 vCPU-hours."]}}